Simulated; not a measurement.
{"formula": "Si3N4", "crystal": "β-Si3N4", "space_group": "P6_3/m", "property": "how much a point defect lowers the lattice thermal conductivity", "of": {"defect": "C on N's site", "site": "2c (0.3333, 0.6667, 0.25)", "charge": -1, "unpaired_electrons": 0, "guest's_distance_from_that_site_in_r²SCAN_Å": 0.0, "masses_amu": {"C": 12.0, "N": 14.0}, "1e20_per_cm3_as_percent_of_the_atoms": 0.1}, "series": ["Defects on N's site in β-Si3N4, at a charge of −1, as scatterers of heat", "C on N's site in β-Si3N4, at each charge, as a scatterer of heat", "C on N's site in different crystals, at a charge of −1, as a scatterer of heat"], "method": {"programs": "VASP 6.6.1 for the forces, phono3py 4.13 for three-phonon scattering and the Boltzmann equation, FourPhonon 1.3 for four-phonon scattering, and our own scripts for the sum over the three lowest branches, isotope scattering (by Tamura's formula), relaxations, force constants and T-matrix", "steps": ["The defect's spin and starting structure were taken from a separate search of ours in VASP, among several structures. By that search's energies in r²SCAN, set against HSE06's band edges, this is its stable charge for Fermi levels from 2.64 to 5.77 eV above the valence-band top, in a gap of 5.77 eV.", "It was relaxed in r²SCAN in supercells of 84 and 210 sites, and from r²SCAN's structure in HSE06 and in PBEsol in 84, each at that method's own lattice constants, in a uniform background charge. Its distances and stretching constants are given for the large supercell in r²SCAN, and for the small one in the other two.", "In each of those, force constants were calculated for the guest and its first neighbours, and for any far-moved or spin-bearing atoms and their neighbours, by moves of ±0.02 Å, with symmetry used for equivalent atoms. In r²SCAN's small supercell that was done for the nearest 21 atoms, out to about the second neighbours, and every method takes the outer ones' part from there. HSE06 and PBEsol take the change from the small supercell to the large one from r²SCAN. Further out, to about 9 Å, the change in the force constants comes from the defect's strain and the pure crystal's third-order constants.", "Each phonon's rate of scattering is the T-matrix's, which holds to all orders for one defect in an endless crystal (after Mingo and others, 2010). It's averaged over the defect's orientations, multiplied by the concentration, and added to the phonon's other rates. A rate that is given for a frequency is a weighted mean over the phonons within about 12% of it, each scaled to it as the fourth power (or within about 20% and as the square, for the pure crystal's). So near a sharp resonance it can be far from the rate at that very frequency. Mass and bonds interfere, so their separate parts don't add up to the whole. A resonance here is a frequency at which one scattering channel's phase shift rises through an odd multiple of π/2, where that channel scatters as strongly as it can. It may be sharp or very broad, and is counted only if the shift goes on by at least 0.1π before it falls back. The shifts are found with the crystal's spectrum smoothed over about 0.2% of its highest frequency, so a resonance that needs a sharper feature of that spectrum, such as a flat band's edge, isn't counted. In 200 tests on coarser grids of frequencies and wavevectors, 96% gave the same result within 3%. In the others the lowest resonance moved by up to 60%, or was found on only one grid.", "The pure crystal was relaxed in each method, at 0 K and with no thermal expansion. HSE06's was relaxed in r²SCAN with the hybrid's change in the forces and stress added, as found in a supercell of 84 atoms.", "Its harmonic force constants come from moving each atom by ±0.02 Å, in r²SCAN in a supercell of 210 atoms. HSE06's and PBEsol's are those, plus the method's own difference from r²SCAN in 84 atoms. Each supercell has one k-point, away from Γ, and a cutoff of 420 eV. The dipoles' long-range part has VASP's Born charges in PBEsol, and the electronic permittivity in r²SCAN from our DFT code. It's multiplied by 1.01 in HSE06 and 0.93 in PBEsol, as fitted to their distant force constants.", "Its third- and fourth-order constants were fitted to the forces in small, randomly shaken supercells, in r²SCAN and in PBEsol. HSE06 has no fit of its own. It takes r²SCAN's, with the third order multiplied by 1.01, the ratio of the two methods' cubic forces in one shaken supercell.", "The conductivity is the lattice's alone, with three-phonon, four-phonon and natural isotope scattering, and is a mean over directions unless one is named. Relaxation times were summed over a mesh of 1,701 wavevectors, except in the three lowest branches, which our own script summed over 6,000 distinct ones that crowd towards Γ. There the three- and four-phonon rates are interpolated, with the three-phonon ones near Γ calculated on meshes two and four times as fine. For longer waves than were calculated, both are taken to fall as the square of the frequency. What the full solution of the Boltzmann equation adds to the relaxation times' result was taken from a mesh of 275 wavevectors, and the tunnelling between branches was added."], "known_error": "This method missed our pass mark against measurements at 300 K. For 11 impurities that give few free carriers, r²SCAN's added thermal resistivity is typically off by a factor of 1.6, either way, where the mark was 1.5. The worst three are off by 2.5 to 3, and the conductivity itself typically by 22%. Of 21 pairs of their samples that differ clearly, 15 are in the right order. A twelfth impurity gave no result. It's much worse for dopants that give free carriers. For five in Si, 3C-SiC and GaN, the measured added resistivity is typically four times r²SCAN's, and can be far more, probably because the carriers' own scattering is left out. So these values aren't those of a crystal with that many free carriers. The change in the force constants is cut off beyond the nearest atoms, in every method alike. Against r²SCAN's own forces for a frozen sound wave, on ten dopants, that put the bonds' part of the scattering off by about 10% in the middle of the acoustic band, and by a typical factor of 1.5 (2.7 at worst) at the lowest frequencies tested, either way. Against published calculations of 12 defects, r²SCAN's added resistivity is within 40% for nine. For three shallow dopants it's about two to four times smaller than theirs, which we haven't explained."}, "results": {"r²SCAN": {"mean_conductivity_at_300_K_without_free_carriers_W_per_m_K": {"pure": 208, "1e17 per cm³": 208, "1e18 per cm³": 208, "1e19 per cm³": 205, "1e20 per cm³": 184, "1e21 per cm³": 115}, "defects_per_cm3_that_lower_it_by": {"a tenth": 8.3e+19, "half": "over 1e21"}, "with_1e20_defects_per_cm3": {"fall_at_300_K_percent": 12, "added_thermal_resistivity_at_300_K_m_K_per_kW": 0.63, "conductivity_at_300_K_with_part_of_the_scattering_W_per_m_K": {"the change of mass alone": 207, "the change of the bonds alone": 179}, "other_conductivities_W_per_m_K": {"across c, at 300 K": {"pure": 143, "with_defects": 131}, "along c, at 300 K": {"pure": 337, "with_defects": 291}, "at 200 K": {"pure": 395, "with_defects": 318}, "at 400 K": {"pure": 137, "with_defects": 126}, "at 600 K": {"pure": 80.8, "with_defects": 76.9}, "with boundaries that limit free paths to 20 nm, at 300 K": {"pure": 25.1, "with_defects": 23.8}, "with boundaries that limit free paths to 100 nm, at 300 K": {"pure": 66.8, "with_defects": 60.0}, "with boundaries that limit free paths to 1000 nm, at 300 K": {"pure": 143, "with_defects": 124}}, "below_which_half_of_the_heat_is_carried_by_relaxation_times_at_300_K": {"frequency_THz": {"pure": 5.0}, "free_path_nm": {"pure": 260}}, "mean_scattering_rates_of_phonons_at_300_K_per_ns": {"2 THz": {"by_the_defects": 0.09, "by_their_mass_alone": 0.00063, "by_their_bonds_alone": 0.091, "in_the_pure_crystal": 5.8}, "3 THz": {"by_the_defects": 0.66, "by_their_mass_alone": 0.0043, "by_their_bonds_alone": 0.7, "in_the_pure_crystal": 13}, "4 THz": {"by_the_defects": 1.7, "by_their_mass_alone": 0.0088, "by_their_bonds_alone": 1.8, "in_the_pure_crystal": 17}, "6 THz": {"by_the_defects": 18, "by_their_mass_alone": 0.064, "by_their_bonds_alone": 20, "in_the_pure_crystal": 37}, "8 THz": {"by_the_defects": 23, "by_their_mass_alone": 0.34, "by_their_bonds_alone": 30, "in_the_pure_crystal": 52}, "12 THz": {"by_the_defects": 21, "by_their_mass_alone": 2.8, "by_their_bonds_alone": 28, "in_the_pure_crystal": 86}}}, "lowest_resonance": "none up to 14 THz, below which over 90% of the pure crystal's heat is carried", "the_guest's_neighbours": [{"to": "3 Si", "distance_Å": 1.73, "stretching_constant_eV_per_Å2": 22.5}], "N's_neighbours_in_the_pure_crystal": [{"to": "3 Si", "distance_Å": 1.73, "stretching_constant_eV_per_Å2": 16.2}], "principal_stiffnesses_against_moving_that_atom_alone_eV_per_Å2": {"C": [8.5, 46.6, 46.6], "N in the pure crystal": [10.6, 39.2, 39.2]}}, "HSE06": {"mean_conductivity_at_300_K_without_free_carriers_W_per_m_K": {"pure": 207, "1e17 per cm³": 207, "1e18 per cm³": 207, "1e19 per cm³": 204, "1e20 per cm³": 182, "1e21 per cm³": 112}, "defects_per_cm3_that_lower_it_by": {"a tenth": 7.8e+19, "half": "over 1e21"}, "with_1e20_defects_per_cm3": {"fall_at_300_K_percent": 12, "added_thermal_resistivity_at_300_K_m_K_per_kW": 0.67, "conductivity_at_300_K_with_part_of_the_scattering_W_per_m_K": {"the change of mass alone": 206, "the change of the bonds alone": 177}, "other_conductivities_W_per_m_K": {"across c, at 300 K": {"pure": 143, "with_defects": 130}, "along c, at 300 K": {"pure": 336, "with_defects": 287}, "at 200 K": {"pure": 391, "with_defects": 312}, "at 400 K": {"pure": 137, "with_defects": 126}, "at 600 K": {"pure": 81.0, "with_defects": 76.9}, "with boundaries that limit free paths to 20 nm, at 300 K": {"pure": 25.3, "with_defects": 24.0}, "with boundaries that limit free paths to 100 nm, at 300 K": {"pure": 67.2, "with_defects": 60.2}, "with boundaries that limit free paths to 1000 nm, at 300 K": {"pure": 143, "with_defects": 123}}, "below_which_half_of_the_heat_is_carried_by_relaxation_times_at_300_K": {"frequency_THz": {"pure": 5.0}, "free_path_nm": {"pure": 260}}, "mean_scattering_rates_of_phonons_at_300_K_per_ns": {"2 THz": {"by_the_defects": 0.095, "by_their_mass_alone": 0.00063, "by_their_bonds_alone": 0.096, "in_the_pure_crystal": 6.0}, "3 THz": {"by_the_defects": 0.68, "by_their_mass_alone": 0.0043, "by_their_bonds_alone": 0.72, "in_the_pure_crystal": 13}, "4 THz": {"by_the_defects": 1.8, "by_their_mass_alone": 0.0088, "by_their_bonds_alone": 1.9, "in_the_pure_crystal": 17}, "6 THz": {"by_the_defects": 18, "by_their_mass_alone": 0.065, "by_their_bonds_alone": 20, "in_the_pure_crystal": 37}, "8 THz": {"by_the_defects": 25, "by_their_mass_alone": 0.35, "by_their_bonds_alone": 32, "in_the_pure_crystal": 53}, "12 THz": {"by_the_defects": 22, "by_their_mass_alone": 2.9, "by_their_bonds_alone": 29, "in_the_pure_crystal": 86}}}, "lowest_resonance": "none up to 14 THz, below which over 90% of the pure crystal's heat is carried", "the_guest's_neighbours": [{"to": "3 Si", "distance_Å": 1.73, "stretching_constant_eV_per_Å2": 22.5}], "N's_neighbours_in_the_pure_crystal": [{"to": "3 Si", "distance_Å": 1.73, "stretching_constant_eV_per_Å2": 16.6}], "principal_stiffnesses_against_moving_that_atom_alone_eV_per_Å2": {"C": [8.5, 47.0, 47.0], "N in the pure crystal": [10.7, 40.0, 40.0]}}, "PBEsol": {"mean_conductivity_at_300_K_without_free_carriers_W_per_m_K": {"pure": 165, "1e17 per cm³": 165, "1e18 per cm³": 164, "1e19 per cm³": 162, "1e20 per cm³": 144, "1e21 per cm³": 88.3}, "defects_per_cm3_that_lower_it_by": {"a tenth": 7.5e+19, "half": "over 1e21"}, "with_1e20_defects_per_cm3": {"fall_at_300_K_percent": 13, "added_thermal_resistivity_at_300_K_m_K_per_kW": 0.87, "conductivity_at_300_K_with_part_of_the_scattering_W_per_m_K": {"the change of mass alone": 164, "the change of the bonds alone": 141}, "other_conductivities_W_per_m_K": {"across c, at 300 K": {"pure": 113, "with_defects": 103}, "along c, at 300 K": {"pure": 267, "with_defects": 227}, "at 200 K": {"pure": 306, "with_defects": 242}, "at 400 K": {"pure": 110, "with_defects": 100}, "at 600 K": {"pure": 65.5, "with_defects": 62.1}, "with boundaries that limit free paths to 20 nm, at 300 K": {"pure": 23.3, "with_defects": 22.0}, "with boundaries that limit free paths to 100 nm, at 300 K": {"pure": 59.0, "with_defects": 52.5}, "with boundaries that limit free paths to 1000 nm, at 300 K": {"pure": 118, "with_defects": 102}}, "below_which_half_of_the_heat_is_carried_by_relaxation_times_at_300_K": {"frequency_THz": {"pure": 4.9}, "free_path_nm": {"pure": 210}}, "mean_scattering_rates_of_phonons_at_300_K_per_ns": {"2 THz": {"by_the_defects": 0.14, "by_their_mass_alone": 0.00077, "by_their_bonds_alone": 0.14, "in_the_pure_crystal": 7.8}, "3 THz": {"by_the_defects": 0.9, "by_their_mass_alone": 0.0047, "by_their_bonds_alone": 0.95, "in_the_pure_crystal": 17}, "4 THz": {"by_the_defects": 2.0, "by_their_mass_alone": 0.0097, "by_their_bonds_alone": 2.0, "in_the_pure_crystal": 21}, "6 THz": {"by_the_defects": 17, "by_their_mass_alone": 0.071, "by_their_bonds_alone": 19, "in_the_pure_crystal": 45}, "8 THz": {"by_the_defects": 26, "by_their_mass_alone": 0.39, "by_their_bonds_alone": 32, "in_the_pure_crystal": 66}, "12 THz": {"by_the_defects": 19, "by_their_mass_alone": 3.9, "by_their_bonds_alone": 23, "in_the_pure_crystal": 110}}}, "lowest_resonance": "none up to 13 THz, below which over 90% of the pure crystal's heat is carried", "the_guest's_neighbours": [{"to": "3 Si", "distance_Å": 1.74, "stretching_constant_eV_per_Å2": 21.9}], "N's_neighbours_in_the_pure_crystal": [{"to": "3 Si", "distance_Å": 1.73, "stretching_constant_eV_per_Å2": 16.2}], "principal_stiffnesses_against_moving_that_atom_alone_eV_per_Å2": {"C": [7.2, 44.6, 44.6], "N in the pure crystal": [9.2, 37.8, 37.8]}}}, "agreement": "At 300 K, 1e20 of these defects per cm³ lower the mean conductivity by 12% in r²SCAN, 12% in HSE06 and 13% in PBEsol. So the methods roughly agree on the added resistivity, whose largest value is 1.37 times the smallest. Beside that of the N that it replaces, the guest's mean stiffness is 14% higher in r²SCAN, 13% higher in HSE06 and 14% higher in PBEsol. In every method the change of the bonds alone scatters more than that of mass. None of them has a resonance in the range that was searched.", "structure": {"host": {"cell_in_Å": {"r²SCAN": {"a": 7.605, "c": 2.906}, "HSE06": {"a": 7.598, "c": 2.902}, "PBEsol": {"a": 7.626, "c": 2.911}}, "sites_in_r²SCAN": [["Si", "6h", 0.1754, 0.406, 0.25], ["N", "2c", 0.3333, 0.6667, 0.25], ["N", "6h", 0.3303, 0.299, 0.25]], "starting_structure": "a measured one from the Crystallography Open Database"}, "the_guest's_place_in_r²SCAN_as_fractions_of_the_cell": [0.333, 0.667, 0.25], "nearby_atoms_in_r²SCAN_in_Å_from_the_guest_with_x_along_a_and_y_in_the_plane_of_a_and_b": [["C", 0.0, 0.0, 0.0], ["Si", -0.2, -1.72, 0.0], ["Si", -1.39, 1.03, 0.0], ["Si", 1.59, 0.69, 0.0], ["N", 1.38, -2.49, 0.0], ["N", -2.84, 0.05, 0.0], ["N", 1.46, 2.44, 0.0], ["N", 2.48, 0.26, 1.46], ["N", -1.01, -2.27, 1.46], ["N", -1.46, 2.01, 1.46], ["N", 2.48, 0.26, -1.46], ["N", -1.01, -2.27, -1.46], ["N", -1.46, 2.01, -1.46], ["N", 0.0, 0.0, -2.95], ["N", 0.0, 0.0, 2.95], ["Si", -0.21, -1.72, -2.89], ["Si", -1.38, 1.04, -2.89], ["Si", 1.59, 0.67, -2.89], ["Si", -0.21, -1.72, 2.89], ["Si", -1.38, 1.04, 2.89], ["Si", 1.59, 0.67, 2.89]]}, "notes": {"on all the methods": ["These values are for this defect alone, spread at random, with no clusters or precipitates. The higher concentrations may be far more than the crystal can dissolve.", "A charged defect comes with free carriers or with other defects that balance its charge, and their own scattering is left out, as is any heat that carriers conduct. For a shallow dopant, the free carriers can scatter more than the dopant does.", "The charge's pull on the ions is included only within the supercell. In 16 tests in r²SCAN, carrying it on to 11 Å by Coulomb's law typically raised the added resistivity by about 10% (from −4 to +21%), so it's probably a little low here, unless other charges screen that pull. The rates at the lowest frequencies typically rose by half, and at most nearly threefold, while some others fell. In 56 more tests it moved the lowest resonance by over 10% in about a tenth, and at most by a factor of two.", "Spin–orbit coupling is left out.", "In r²SCAN, the added resistivity at 1e20 per cm³ changes by 0.74% without the finest mesh of wavevectors, by relaxation times, and by 21% if the second neighbours' own force constants come from the strain alone. So the change in the bonds reaches far, and some of it probably lies beyond the atoms that were moved.", "Our conductivity of pure β-Si3N4 is about twice the measured one in r²SCAN and HSE06, and 1.5 times in PBEsol. Li and others (1999) found 69 W/(m K) across c and 180 along it, in single grains of a ceramic, and Tatsumi, Togo and Tanaka (arXiv:1612.08480), who quote that, calculated nearly the same. We haven't explained the gap, though fresh force constants in PBEsol gave our own value again within 5%. So our conductivities, and the shares by which defects lower them, may be much too high.", "The pure crystal's own force constants and scattering rates were calculated once beforehand, in 600 core-hours, which the runs below leave out.", "VASP prints its BRMIX warning once in a charged cell's first, rough run, since that starts from neutral atoms' density. That one is harmless."]}, "run_times": ["r²SCAN relaxation in VASP (84 atoms): 150 s on 16 vCPUs (Intel Xeon).", "r²SCAN force constants in VASP (84 atoms): 1,644 s on 16 vCPUs (AMD EPYC).", "the change in the force constants, and the supercell's stability, 4 runs: 1 to 2 s each on 4 vCPUs (AMD EPYC, Intel Xeon).", "r²SCAN relaxation in VASP (210 atoms): 486 s on 32 vCPUs (Intel Xeon).", "r²SCAN force constants in VASP, 2 runs (210 atoms): 1,107 to 1,376 s each on 32 vCPUs (AMD EPYC, Intel Xeon).", "the T-matrix, and the Boltzmann equation in phono3py, 3 runs: 174 to 234 s each on 16 vCPUs (AMD EPYC, Intel Xeon).", "the scattering's phase shifts, for any resonances, 3 runs: 85 to 101 s each on 16 vCPUs (Intel Xeon).", "HSE06 relaxation in VASP (84 atoms): 317 s on 16 vCPUs (Intel Xeon).", "HSE06 force constants in VASP (84 atoms): 1,254 s on 16 vCPUs (AMD EPYC).", "PBEsol relaxation in VASP (84 atoms): 137 s on 16 vCPUs (AMD EPYC).", "PBEsol force constants in VASP (84 atoms): 417 s on 16 vCPUs (AMD EPYC)."]}